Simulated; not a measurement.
{"formula": "NaTl(BF4)2", "space_group": "P-3", "property": "electric field gradients and quadrupole couplings", "method": {"name": "r²SCAN", "program": "dft", "known_error": "In our tests on 74 crystals, 83 quadrupole couplings of various elements lay typically 10% from the measured ones, and within 25% four times in five, though small ones can be far off."}, "notes": ["The gradients are for atoms at rest. Vzz is the tensor's principal value of largest size. A coupling is the size of eQVzz/h, for the isotope's tabulated quadrupole moment Q (Stone, IAEA, INDC(NDS)-0833, 2021). A site's number counts its element's sites in the structure's order.", "Spin–orbit coupling is left out, which can move the gradients at and beside Tl. In our tests it moved some heavy elements' by next to nothing, and Bi's in Bi₂Se₃ by over half.", "We haven't compared a gradient at Tl with measurement, so the known error doesn't cover it.", "The remaining notes are on the crystal's structure and ground state.", "Without spin–orbit coupling, the gap in r²SCAN of a halide of Tl or Pb is typically about 10% too narrow.", "With spin–orbit coupling a gap in r²SCAN is usually too narrow, so it needn't be nearer the real one than the gap without."], "values": {"sites": {"Na": {"Vzz_1e21_V_per_m2": -0.33, "asymmetry": 0.0, "isotope": "23Na", "quadrupole_coupling_size_MHz": 0.833, "highest_NQR_line_MHz": 0.416}, "Tl": {"Vzz_1e21_V_per_m2": 0.45, "asymmetry": 0.0}, "B": {"Vzz_1e21_V_per_m2": 0.036, "asymmetry": 0.0, "Vzz_axis": "along c (towards a neighbouring F)", "isotope": "11B", "quadrupole_coupling_size_MHz": 0.036, "highest_NQR_line_MHz": 0.018}, "F1": {"Vzz_1e21_V_per_m2": 13.7, "asymmetry": 0.0}, "F2": {"Vzz_1e21_V_per_m2": 14.5, "asymmetry": 0.07}}}, "structure": {"cell": {"a": 5.101, "c": 7.927}, "sites": [["Na", "1a", 0, 0, 0], ["Tl", "1b", 0, 0, 0.5], ["B", "2d", "1/3", "2/3", 0.2411], ["F", "2d", "1/3", "2/3", 0.4189], ["F", "6g", 0.1089, 0.3824, 0.1839]], "relaxed_in": "r²SCAN", "starting_structure": "a calculated one from the Alexandria database"}, "ground_state": {"method": "r²SCAN", "program": "dft", "energy_above_hull_meV_per_atom": 7, "magnetic_order": "none"}, "notes_on_the_results": {"notes": ["By Löwdin's projections, B's p orbital along the axis of Vzz holds 0.51 electrons, and the two across it 0.51 each on average. These counts move charge from anions to cations, so they compare only between sites with like neighbours, and to about 0.03 electron. In our tests an imbalance of under 0.2 electron followed the gradient poorly."]}, "run_times": {"this_property": ["r²SCAN single point with electric field gradients (12 atoms, 288 k-points): 16 s on 4 vCPUs (Intel Xeon).", "r²SCAN single point (12 atoms, 288 k-points): 12 s on 4 vCPUs (AMD EPYC).", "Together these used 1.9 vCPU-minutes."]}}